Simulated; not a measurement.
{"property": "adsorption energy", "adsorbate": "Ta(NMe2)5", "adsorbate_name": "pentakis(dimethylamido)tantalum", "adsorbate_formula": "C10H30N5Ta", "surface": "bare Pt(111)", "series": ["Adsorption of compounds of Ta on bare Pt(111), changing the ligands", "Adsorption of Ta(NMe2)5 on the close-packed faces of bare metals, changing the metal"], "definition": "The energy of the slab with one adsorbate, less those of the relaxed clean slab and the free adsorbate, so that a negative one means binding. It has no zero-point, thermal or spin–orbit term.", "method": "Plane-wave PAW DFT in our DFT code, with a dipole correction and Gaussian smearing of 0.2 eV, extrapolated to none. r²SCAN+rVV10 relaxed the slabs at a cutoff of 570 eV with a Γ-centred 3×3 mesh. rev-vdW-DF2 and vdW-DF2 each relaxed the lowest structure and its references again, with no search of its own (so a looser form may be lower in it) and with the slab scaled to its own lattice, at 510 eV (570 for vdW-DF2). VASP 6.6.1 repeated the main single points at 600 eV, from two starts of the spins and with a free moment. Its slabs had real-space projectors, and each of their starts began with a rough run in RPBE. In at least one of VASP's single points the second start didn't finish, so the first was taken. The free adsorbate is in a box, at Γ with 0.01 eV of smearing, relaxed from a conformer that the learned potential OrbMol chose. Our DFT code's cutoffs are the middle of a smooth edge, and its single points have its search for lower electronic states. The slab's runs have no spin.", "slab": "The slab was cut from the bulk crystal, with 4 atomic layers. The lowest 2 are held at the bulk's places. Its cell has 64 Pt, and one adsorbate on one side, which is 0.94 per nm².", "search": "The learned potential PET-MAD with D3 and another learned potential proposed poses from 240 starts and 48 further moves. DFT took a few steps in 10 trials, and went on to relax 5. The search was for the whole molecule, and didn't look for its reactions, whose products may lie much lower. Starts were put in contact, so a barrier may lie between the gas and a structure here.", "known_errors": "Against 16 measured energies of NH₃ and small organic molecules on Cu, Ag, Au and Pt, r²SCAN+rVV10 failed our check. It missed them by 0.22 eV on average (31% of their mean), always binding too strongly, and changes between like cases by 0.22 eV (42%). The other methods' errors in the energies were 11% in rev-vdW-DF2, 34% in vdW-DF2 and 55% in RPBE (4 cases). None of those adsorbates had Ta. Against the RPA on its own structures, on Cu, Ru, Mo and TiN, r²SCAN+rVV10 bound molecules more strongly by 0.42 eV on average (44%, in 38 cases), and atoms and radicals by 0.45 eV (12%, in 17). rev-vdW-DF2 did so by 21% and 13%. In 70 random cases, two searches that were at least as thorough as this one differed by over 0.05 eV in five (by up to 1.2 eV, or about 50%), and in a sixth only one of them found a minimum with the molecule whole. So a lower structure is missed in a few per cent or more. In 25 cases, 1.3 to 2 times the area moved the energy by 0.02 eV on average (1%), and 0.19 at most. On ten metallic faces two more held layers moved CO's and O's energies by 0.06 eV on average (2%), and by 0.13 at most.", "notes": ["The energies here count from the unsheared slab, with the crystal's own stacking."], "doubts": ["Some of these results are doubtful; see the notes after them."], "adsorption_energy_eV": {"r²SCAN+rVV10": -2.24, "rev-vdW-DF2": -1.51, "vdW-DF2": null, "r²SCAN+rVV10 in VASP": -2.24}, "why_null": {"vdW-DF2": "It didn't keep this form in that functional. It is split into C8H24N4Ta (bonded to the surface's Pt) and C2H6N (bonded to the surface's Pt). Within the adsorbate 1 Ta–N bond opened."}, "agreement": "The 2 functionals agree on the sign. They span 0.73 eV, or 33% of r²SCAN+rVV10's value.", "in_r²SCAN+rVV10": {"geometry": {"about": "A bond here is a distance within 0.4 Å of the sum of two covalent radii, or 0.3 Å with H.", "binding": "Its Ta is bonded to 2 Pt of the surface; 3 of its N are each bonded to 1 Pt of the surface.", "bonds_to_the_surface": {"adsorbate Ta (which had bonds to 5 N) to surface Pt": {"ang": [2.67, 2.83], "bond_index_ICOBI": [0.62, 0.31]}, "adsorbate N (which had bonds to 2 C and 1 Ta) to surface Pt": {"ang": [2.11, 2.13, 2.15], "bond_index_ICOBI": [0.49, 0.42, 0.43]}}, "height_of_its_lowest_N_over_the_outermost_Pt_ang": 2.32, "its_most_changed_bonds_free_and_adsorbed_ang": {"Ta–N": [[2.042, 2.471], [2.027, 2.274], [2.042, 2.279], [1.985, 2.058]], "C–N": [[1.453, 1.485], [1.445, 1.477], [1.445, 1.477], [1.444, 1.475]], "C–H": [[1.091, 1.074], [1.1, 1.086], [1.088, 1.077], [1.091, 1.097]]}, "largest_move_in_the_slab_but_for_H_ang": {"Pt": 0.34}, "shortest_distance_to_its_periodic_images_ang": 3.22}, "parts_of_the_energy_eV": {"straining_the_slab": 0.85, "straining_the_adsorbate": 5.0, "between_its_periodic_images_without_the_slab": -0.08, "joining_the_two_in_those_shapes": -8.01}, "rVV10's_term_within_the_whole_eV": -1.73, "bader_charges_e": {"net_on_the_adsorbate's_atoms": 0.55, "at_its_closest_bonds_before_and_after": {"adsorbate Ta (which had bonds to 5 N)": [2.64, 2.49], "adsorbate N (which had bonds to 2 C and 1 Ta)": [-1.21, -1.03], "surface Pt": [-0.05, -0.31]}}, "dipole_of_the_free_adsorbate_debye": 0.68, "work_function_clean_and_covered_eV": [5.82, 3.44], "d_band_centre_of_the_clean_site_from_the_fermi_level_eV": {"Pt": -2.36}, "other_relaxed_structures": [{"binding": "2 of its H are each bonded to 1 Pt of the surface.", "closest_bonds": ["adsorbate H (which had bonds to 1 C) to surface Pt, 1.91 Å", "adsorbate H (which had bonds to 1 C) to surface Pt, 1.92 Å"], "energy_from_the_same_zero_eV": -1.87}, {"binding": "It is split into C8H24N4Ta (bonded to the surface's Pt) and C2H6N (bonded to the surface's Pt). Within the adsorbate 1 Ta–N bond opened.", "energy_from_the_same_zero_eV": -2.23}], "structure": {"about": "In Å, from the slab's nearest atom, with z along the outward normal.", "cell_ang": [[11.102, 0.0, 0.0], [-5.551, 9.615, 0.0], [0.0, 0.0, 31.0]], "adsorbate": ["Ta 0.13 -2.48 2.34", "C 2.15 -3.14 4.62", "N 1.94 -2.62 3.27", "C 3.29 -2.41 2.75", "H 2.90 -3.94 4.60", "H 2.55 -2.36 5.27", "H 1.24 -3.54 5.06", "H 3.28 -1.96 1.75", "H 3.84 -3.35 2.69", "H 3.84 -1.73 3.42", "C -0.56 1.04 2.68", "N 0.29 -0.02 2.09", "C 1.66 0.39 2.46", "H -0.63 0.91 3.76", "H -1.56 1.05 2.24", "H -0.12 2.01 2.46", "H 2.42 -0.25 2.01", "H 1.78 0.36 3.55", "H 1.85 1.42 2.12", "C -0.78 -5.65 2.80", "N 0.19 -4.75 2.14", "C 1.50 -5.35 2.49", "H -1.80 -5.36 2.62", "H -0.58 -5.65 3.88", "H -0.64 -6.67 2.42", "H 1.60 -5.37 3.58", "H 2.33 -4.80 2.05", "H 1.53 -6.39 2.13", "C 0.03 -1.21 5.21", "N -0.48 -2.19 4.28", "C -1.42 -3.03 5.00", "H 0.86 -0.65 4.79", "H 0.38 -1.68 6.14", "H -0.76 -0.51 5.50", "H -2.26 -2.46 5.41", "H -1.80 -3.83 4.38", "H -0.91 -3.50 5.86", "C -3.19 -3.58 2.27", "N -2.12 -2.60 2.07", "C -2.71 -1.37 2.63", "H -3.34 -3.79 3.34", "H -4.14 -3.18 1.89", "H -3.02 -4.52 1.74", "H -3.58 -1.06 2.04", "H -3.04 -1.56 3.66", "H -1.99 -0.56 2.65"], "nearest_atoms_of_the_slab": ["Pt 0.00 0.00 0.00", "Pt -1.52 -2.37 0.04", "Pt -0.05 -4.79 0.01", "Pt -2.87 -4.86 -0.39", "Pt 4.09 -2.41 -0.36", "Pt 2.76 0.00 -0.36", "Pt 2.72 -4.80 -0.33", "Pt -4.29 -2.39 -0.40", "Pt 1.31 -7.22 -0.31", "Pt 1.35 -2.40 -0.03", "Pt -2.89 0.03 -0.31", "Pt 1.32 2.40 -0.33", "Pt -1.47 2.40 -0.32", "Pt -1.46 -7.22 -0.30", "Pt -5.64 -4.82 -0.34", "Pt -5.62 0.02 -0.30"]}}, "as_the_other_functionals_relaxed_it": {"rev-vdW-DF2": {"lattice_longer_by_percent": 0.7, "bond_from_its_Ta_to_Pt_ang": 2.7}}, "orbital_levels_from_the_vacuum_eV": {"about": "An empty level within 1.2 eV of the vacuum is left out.", "r²SCAN+rVV10": {"free_adsorbate": {"highest_filled": -4.47}}}, "notes_on_the_results": {"doubts": ["It counts as whole, but has 1 Ta–N bond stretched by over 18%, and so has gone part of the way to a reaction."]}, "runs_below": "They are those on the slab with its adsorbate, and any that ran out of memory. The references' had like inputs, and are left out with their warnings. The first steps were stopped after six on purpose, which our DFT code can call a failure.", "run_times": ["run in our DFT code that needed more memory, 2 runs: 96 to 5,220 s each on 8 vCPUs (AMD EPYC, Intel Xeon).", "relaxations with a learned potential, and not DFT (110 atoms): 51 s on one shared H100.", "search for poses with the learned potential PET-MAD-S 1.6.0 and D3 (110 atoms): 1,352 s on 16 vCPUs (AMD EPYC).", "r²SCAN+rVV10 first steps from several poses in our DFT code, 3 runs (110 atoms): 1,241 to 3,107 s each on 8 vCPUs (AMD EPYC).", "r²SCAN+rVV10 relaxation in our DFT code, 5 runs (110 atoms): 1,253 to 4,165 s each on 8 vCPUs (AMD EPYC, Intel Xeon).", "r²SCAN+rVV10 single point in our DFT code, 3 runs (110 atoms): 305 to 680 s each on 16 vCPUs (AMD EPYC, Intel Xeon).", "rev-vdW-DF2 relaxation in our DFT code (110 atoms): 1,677 s on 8 vCPUs (Intel Xeon).", "rev-vdW-DF2 single point in our DFT code (110 atoms): 328 s on 16 vCPUs (Intel Xeon).", "vdW-DF2 relaxation in our DFT code (110 atoms): 1,269 s on 16 vCPUs (Intel Xeon).", "vdW-DF2 single point in our DFT code (110 atoms): 150 s on 16 vCPUs (Intel Xeon)."]}